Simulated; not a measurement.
{"material": "amorphous SiO₂/largely crystalline HfO₂ with an oxide layer of 75% La and 25% Lu", "family": "dipole layers between amorphous silica and largely crystalline hafnia", "design": {"dopant": "Lu", "codopant": "La", "share": 75}, "added_cations_1e14_per_cm2": {"La": 5.44, "Lu": 1.81}, "method": "Learned potentials made this structure. NEP89 quenched the two films, and PET-MAD relaxed them, and then, with every mass set to 25 u, melted the middle of the stack at 5000 K, held it at 3200 K for 4.5 ps, cooled it to 1400 K in 9 ps and then to 100 K, and relaxed it. r²SCAN at 500 eV (PAW, Γ point, dipole correction) then relaxed it for up to 12 steps, towards 0.12 eV/Å. Atoms tagged 0 stayed where the potentials put them, and those tagged 2 moved as one body. The undoped stacks' and crystalline oxides' values were calculated beforehand in the DFT code, with the same PAW files. A threshold shift is the vacuum step of a blank, which is the same stack with a layer of HfO₂, less this stack's.", "check_against_measurements": "This method missed its check: for six elements, differences between mean shifts were 0.32 V off, where 0.25 was allowed and predicting no change gives 0.44. That supports a large change's direction, and not its size. The other quantities are unchecked. No measured shift was compared for Lu.", "limits": "There is no silicon channel, gate metal or fixed charge, and the layer was put at the interface by hand. The potentials have no explicit long-range electrostatics. PET-MAD's energies favour large dipoles more than r²SCAN's do, so it probably exaggerates differences between layers. The slab's free faces can set its gap. The melt's height is fixed by an assumed volume for each oxide, which the added thickness mostly repeats.", "note": "This is one small glass. Its step scatters from glass to glass by 0.6 to 1.2 V, depending on the layer, so only the mean of many is a prediction. A state's shares are as the DFT code divides it among the atoms, and another division would give other shares.", "zero_of_the_shifts": "The blank only adds HfO₂ to HfO₂, which should shift nothing, yet its vacuum step lies 0.26 ± 0.05 V from that of the stack with no layer, for an unknown cause. So the zero of these shifts is unsure by about that much, and those from the blank were mostly more negative than the measured ones.", "threshold_shift_of_all_cells_V": {"mean": -0.518, "standard_error": 0.065, "cells": 128, "mean_from_the_stack_with_no_layer": -0.254}, "r2SCAN": {"vacuum_step_hafnia_less_silica_eV": -0.567, "slab_gap_eV": 4.009, "highest_filled_state_shares": {"O": 0.95, "Si": 0.0, "Hf": 0.04, "Lu": 0.0, "La": 0.01}, "lowest_empty_state_shares": {"O": 0.06, "Si": 0.0, "Hf": 0.0, "Lu": 0.0, "La": 0.93}, "threshold_shift_V": -0.982, "largest_force_left_eV_per_angstrom": 0.109, "dopants": {"La": {"effective_coordination_number": 5.29, "oxygen_bond_angstrom": 2.444, "share_of_its_oxygens_on_Si": 0.68, "share_of_its_oxygens_on_Hf": 0.46}, "Lu": {"effective_coordination_number": 6.12, "oxygen_bond_angstrom": 2.281, "share_of_its_oxygens_on_Si": 0.73, "share_of_its_oxygens_on_Hf": 0.27}}, "Si_O_Si_bridges": 37, "oxygens_on_one_Si": 22, "O_O_bonds": 0}, "structure_from_the_learned_potentials": {"cell_angstrom": [10.5, 10.5, 29.0], "elements": "O O Si O O O O O O O Si O O O Si Si O O Si Si O O Si Si O O Si O Si Si O Si Si Si Si Si O Si Si O Si O Si O O O O O Si O O O O O O Si O O O O O O O Si O O Si O O O O O Hf O O Hf O O O O O Hf Hf Hf O Hf O O O O Hf O O O Hf O O Hf Hf O O O O O O O Hf O O O Hf Hf Hf O O O O O O O O Hf O O O Hf Hf Hf O Hf O Hf O O Hf O O O O Hf Hf Hf O O O O Lu O Lu La O La O La La O O La O O O La O O", "tags": "01011101001011010000100101111100011100000000010100001111011111011111100021121221221111222221221111221121121221112112212122112112122221121122122111111111111111111111", "positions_angstrom": [[8.918, 8.432, 8.268], [3.618, 0.645, 12.078], [9.775, 1.052, 7.034], [8.218, 10.204, 10.028], [7.38, 7.87, 10.578], [5.921, 0.172, 10.92], [4.837, 8.443, 7.866], [9.795, 2.544, 13.762], [6.283, 1.078, 8.482], [0.777, 1.049, 6.447], [4.063, 0.886, 16.094], [5.702, 6.305, 5.438], [0.606, 10.366, 10.772], [4.857, 6.674, 9.894], [7.134, 6.383, 6.31], [3.649, 6.227, 15.235], [3.78, 4.45, 5.183], [2.109, 9.531, 5.322], [1.842, 8.138, 6.163], [5.511, 2.351, 7.836], [6.256, 3.438, 12.867], [2.535, 3.349, 7.136], [4.111, 5.93, 5.833], [7.772, 3.826, 10.201], [6.579, 3.515, 7.613], [1.61, 8.27, 12.039], [0.473, 1.244, 9.906], [6.348, 6.021, 12.283], [0.261, 8.983, 11.559], [8.555, 8.592, 9.802], [4.159, 5.885, 7.457], [8.142, 3.76, 7.335], [2.794, 3.078, 8.706], [9.924, 8.282, 14.437], [0.452, 2.525, 12.59], [7.286, 4.715, 12.8], [8.94, 2.442, 6.735], [2.239, 0.499, 6.02], [9.228, 8.556, 6.677], [8.087, 7.658, 5.908], [5.133, 6.892, 8.3], [8.111, 5.044, 6.31], [3.501, 2.99, 5.872], [4.367, 2.756, 8.905], [4.866, 2.257, 6.362], [10.437, 2.301, 11.037], [2.849, 6.98, 5.514], [6.294, 4.527, 10.128], [3.508, 9.333, 8.195], [3.264, 0.193, 7.301], [6.653, 6.576, 7.852], [2.259, 8.384, 7.732], [6.8, 7.833, 18.31], [1.424, 3.862, 12.54], [1.353, 1.28, 13.148], [4.402, 10.104, 11.151], [0.204, 7.961, 6.22], [2.292, 4.369, 9.541], [7.569, 2.226, 10.402], [8.035, 4.81, 14.196], [4.6, 8.836, 12.162], [0.596, 9.268, 15.03], [8.663, 4.085, 8.846], [7.03, 0.794, 9.907], [3.638, 9.743, 9.753], [8.394, 4.453, 11.569], [5.38, 5.56, 10.982], [1.876, 1.809, 9.285], [9.694, 8.95, 12.863], [9.102, 10.183, 6.425], [2.8, 1.732, 5.089], [9.939, 0.973, 8.654], [10.47, 8.106, 23.484], [5.187, 10.002, 20.124], [8.629, 8.019, 20.155], [6.97, 2.859, 23.486], [10.166, 5.351, 18.034], [1.723, 4.152, 23.858], [3.47, 1.383, 22.097], [9.846, 8.053, 17.932], [10.468, 9.358, 21.9], [3.47, 2.857, 23.484], [7.338, 9.813, 16.039], [10.295, 9.208, 19.744], [1.735, 5.169, 20.207], [0.126, 4.111, 19.628], [8.72, 1.713, 23.911], [3.47, 6.634, 22.099], [6.971, 6.633, 22.098], [8.718, 9.402, 23.858], [8.72, 5.521, 22.386], [8.717, 0.086, 20.271], [10.471, 6.636, 22.095], [1.719, 1.711, 23.909], [1.761, 1.159, 18.603], [7.067, 5.215, 18.25], [3.271, 7.481, 14.342], [8.608, 6.615, 18.704], [3.47, 8.107, 23.486], [5.22, 1.711, 23.91], [4.923, 6.576, 16.184], [10.421, 6.771, 14.623], [10.469, 1.385, 22.098], [1.695, 0.045, 20.3], [3.906, 4.726, 14.582], [5.22, 6.961, 23.91], [5.292, 6.332, 18.133], [6.969, 9.357, 21.902], [10.469, 4.108, 21.904], [1.448, 8.08, 19.603], [7.08, 9.437, 19.691], [8.98, 1.571, 17.918], [6.971, 8.106, 23.485], [0.298, 2.627, 18.124], [3.316, 1.807, 17.299], [5.216, 4.152, 23.859], [8.716, 4.153, 23.86], [2.869, 0.19, 15.224], [6.97, 1.384, 22.099], [5.232, 5.421, 20.203], [8.722, 6.961, 23.911], [5.22, 0.271, 22.386], [7.514, 0.044, 17.999], [2.082, 2.695, 19.829], [3.47, 4.107, 21.9], [3.629, 3.948, 19.845], [6.917, 3.91, 19.83], [1.719, 0.272, 22.383], [3.985, 4.56, 17.925], [5.22, 5.522, 22.386], [5.219, 9.401, 23.859], [8.718, 0.272, 22.385], [6.97, 4.106, 21.902], [4.03, 4.968, 11.644], [3.295, 9.088, 19.77], [1.718, 9.402, 23.856], [8.899, 0.572, 15.874], [8.82, 5.272, 20.267], [3.47, 9.356, 21.901], [10.47, 2.857, 23.486], [3.192, 3.687, 16.248], [1.719, 5.522, 22.386], [1.719, 6.961, 23.911], [8.519, 2.791, 19.445], [4.505, 2.28, 15.226], [8.359, 8.358, 15.0], [0.59, 0.998, 15.082], [5.291, 2.813, 19.785], [2.836, 9.331, 13.499], [7.477, 2.287, 14.617], [2.35, 5.746, 16.184], [3.843, 2.875, 12.915], [0.034, 0.131, 18.174], [10.089, 4.644, 15.624], [6.923, 8.596, 12.7], [9.974, 8.077, 10.476], [6.874, 10.461, 14.173], [1.527, 7.822, 17.243], [5.368, 10.497, 16.357], [3.857, 7.506, 18.738], [1.446, 3.014, 15.615], [1.88, 5.687, 11.201], [2.758, 9.909, 18.027], [8.527, 3.003, 16.531]]}, "structure_after_r2SCAN": {"cell_angstrom": [10.5, 10.5, 29.0], "elements": "O O Si O O O O O O O Si O O O Si Si O O Si Si O O Si Si O O Si O Si Si O Si Si Si Si Si O Si Si O Si O Si O O O O O Si O O O O O O Si O O O O O O O Si O O Si O O O O O Hf O O Hf O O O O O Hf Hf Hf O Hf O O O O Hf O O O Hf O O Hf Hf O O O O O O O Hf O O O Hf Hf Hf O O O O O O O O Hf O O O Hf Hf Hf O Hf O Hf O O Hf O O O O Hf Hf Hf O O O O Lu O Lu La O La O La La O O La O O O La O O", "tags": "01011101001011010000100101111100011100000000010100001111011111011111100021121221221111222221221111221121121221112112212122112112122221121122122111111111111111111111", "positions_angstrom": [[8.918, 8.432, 8.268], [3.613, 0.744, 11.95], [9.775, 1.052, 7.034], [8.237, 10.216, 10.002], [7.356, 7.908, 10.58], [5.942, 0.209, 10.91], [4.837, 8.443, 7.866], [9.913, 2.626, 13.775], [6.283, 1.078, 8.482], [0.777, 1.049, 6.447], [4.241, 1.082, 16.032], [5.702, 6.305, 5.438], [0.674, 10.308, 10.664], [4.883, 6.711, 9.889], [7.134, 6.383, 6.31], [3.836, 6.473, 15.032], [3.78, 4.45, 5.183], [2.109, 9.531, 5.322], [1.842, 8.138, 6.163], [5.511, 2.351, 7.836], [6.36, 3.447, 12.814], [2.535, 3.349, 7.136], [4.111, 5.93, 5.833], [7.781, 3.838, 10.197], [6.579, 3.515, 7.613], [1.654, 8.238, 11.947], [0.495, 1.222, 9.885], [6.369, 6.03, 12.255], [0.302, 8.953, 11.479], [8.543, 8.596, 9.804], [4.159, 5.885, 7.457], [8.142, 3.76, 7.335], [2.794, 3.078, 8.706], [10.05, 8.352, 14.339], [0.523, 2.441, 12.581], [7.344, 4.753, 12.767], [8.94, 2.442, 6.735], [2.239, 0.499, 6.02], [9.228, 8.556, 6.677], [8.087, 7.658, 5.908], [5.133, 6.892, 8.3], [8.111, 5.044, 6.31], [3.501, 2.99, 5.872], [4.367, 2.756, 8.905], [4.866, 2.257, 6.362], [10.445, 2.227, 11.051], [2.849, 6.98, 5.514], [6.306, 4.538, 10.101], [3.508, 9.333, 8.195], [3.264, 0.193, 7.301], [6.653, 6.576, 7.852], [2.259, 8.384, 7.732], [7.169, 8.33, 17.805], [1.541, 3.738, 12.489], [1.306, 1.111, 13.128], [4.428, 10.142, 11.117], [0.204, 7.961, 6.22], [2.285, 4.375, 9.513], [7.588, 2.24, 10.395], [8.095, 4.888, 14.153], [4.586, 8.93, 12.18], [0.749, 9.353, 14.892], [8.663, 4.085, 8.846], [7.056, 0.807, 9.898], [3.65, 9.742, 9.742], [8.435, 4.509, 11.524], [5.414, 5.589, 10.953], [1.887, 1.808, 9.266], [9.766, 9.002, 12.79], [9.102, 10.183, 6.425], [2.8, 1.732, 5.089], [9.939, 0.973, 8.654], [10.816, 8.545, 23.166], [5.525, 10.393, 19.846], [8.953, 8.418, 19.823], [7.316, 3.298, 23.168], [10.455, 5.719, 17.725], [2.069, 4.591, 23.54], [3.816, 1.822, 21.779], [10.225, 8.448, 17.651], [10.814, 9.797, 21.582], [3.816, 3.296, 23.166], [7.508, 9.889, 16.054], [10.666, 9.574, 19.416], [2.068, 5.612, 19.89], [0.451, 4.538, 19.365], [9.066, 2.152, 23.593], [3.816, 7.073, 21.781], [7.317, 7.072, 21.78], [9.064, 9.841, 23.54], [9.066, 5.96, 22.068], [9.094, 0.508, 19.892], [10.817, 7.075, 21.777], [2.065, 2.15, 23.591], [2.06, 1.599, 18.343], [7.413, 5.656, 17.919], [3.254, 7.807, 14.395], [8.958, 7.019, 18.355], [3.816, 8.546, 23.168], [5.566, 2.15, 23.592], [5.23, 6.861, 15.8], [10.569, 6.839, 14.432], [10.815, 1.824, 21.78], [2.01, 0.458, 19.984], [4.05, 4.986, 14.342], [5.567, 7.4, 23.592], [5.614, 6.684, 17.754], [7.315, 9.796, 21.584], [10.815, 4.547, 21.586], [1.833, 8.493, 19.297], [7.399, 9.805, 19.423], [9.217, 1.844, 17.885], [7.317, 8.545, 23.167], [0.514, 2.996, 17.974], [3.689, 2.191, 17.193], [5.562, 4.591, 23.541], [9.062, 4.592, 23.542], [3.017, 0.41, 15.172], [7.316, 1.823, 21.781], [5.575, 5.864, 19.87], [9.068, 7.4, 23.593], [5.566, 0.71, 22.068], [7.648, 0.487, 17.838], [2.415, 3.146, 19.533], [3.816, 4.546, 21.583], [3.99, 4.357, 19.54], [7.252, 4.358, 19.532], [2.065, 0.71, 22.065], [4.406, 4.914, 17.618], [5.566, 5.96, 22.068], [5.565, 9.84, 23.541], [9.064, 0.711, 22.068], [7.316, 4.545, 21.585], [4.056, 4.987, 11.571], [3.661, 9.5, 19.442], [2.064, 9.841, 23.539], [9.048, 0.675, 15.777], [9.145, 5.722, 19.953], [3.816, 9.795, 21.583], [10.816, 3.296, 23.168], [3.425, 3.94, 16.04], [2.065, 5.961, 22.068], [2.065, 7.4, 23.593], [8.825, 3.192, 19.319], [4.688, 2.444, 15.045], [8.551, 8.42, 15.016], [0.634, 1.085, 15.161], [5.646, 3.235, 19.544], [2.732, 9.612, 13.406], [7.504, 2.313, 14.634], [2.634, 5.952, 16.084], [3.96, 2.925, 12.802], [0.398, 0.497, 17.783], [10.222, 4.717, 15.455], [6.916, 8.626, 12.748], [9.962, 8.044, 10.447], [7.023, 10.442, 14.121], [1.898, 8.119, 16.916], [5.59, 10.752, 16.247], [4.263, 7.944, 18.376], [1.69, 3.141, 15.516], [1.861, 5.682, 11.211], [3.146, 10.36, 17.734], [8.656, 3.16, 16.462]]}, "run_times": ["melt and quench of 2 cells with the learned potential PET-MAD, 64 runs (164 atoms): 2,238 to 6,788 s each on 4 vCPUs (AMD EPYC, Intel Xeon).", "r²SCAN relaxation, 128 runs (164 atoms): 142 to 1,430 s each on 16 vCPUs (AMD EPYC, Intel Xeon).", "HSE06 single point, 4 runs (164 atoms): 454 to 847 s each on 16 vCPUs (AMD EPYC, Intel Xeon)."]}